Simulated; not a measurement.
{"formula": "Rb2IrNb3O12", "space_group": "R-3m", "property": "magnetocrystalline anisotropy and orbital moments", "method": {"name": "r²SCAN with spin–orbit coupling, by second variation with a local stand-in for r²SCAN's exchange–correlation kernel in the spins' response", "program": "dft", "known_error": "On 20 ferromagnetic metals in our tests, given their measured structures and orders, it had the measured easy direction for 15 and the anisotropy constant within a factor of two for 10, but another order can reverse its sign."}, "notes": ["These values belong to the calculated collinear order, which may well not be the real one, and another order would have others.", "The finest k-mesh has 1,000 points, with 157 empty bands and a smearing of 0.1 eV.", "An element's sites are numbered as they come in the structure.", "The remaining notes are on the crystal's structure and ground state.", "Without a U, r²SCAN can turn an insulating oxide or halide with moments into a metal.", "The magnetic orders were compared without spin–orbit coupling, which is strong on Ir, and can change which is lowest.", "r²SCAN can give a metal moments that are too large, or that the real one lacks, and can choose the wrong order."], "caution": "The crystal's structure or ground state is in some doubt; see the notes after the results.", "values": {"anisotropy_constant_MJ_per_m3": null}, "structure": {"cell": {"a": 7.379, "c": 17.891}, "sites": [["Rb", "6c", 0, 0, 0.3826], ["Ir", "3a", 0, 0, 0], ["Nb", "9d", 0.5, 0, 0.5], ["O", "18h", 0.1209, 0.8791, 0.94], ["O", "18h", 0.1254, 0.8746, 0.1884]], "relaxed_in": "r²SCAN", "starting_structure": "a calculated one from the Alexandria database"}, "ground_state": {"method": "r²SCAN", "program": "dft", "energy_above_hull_meV_per_atom": 40, "magnetic_order": "ferromagnetic"}, "notes_on_the_results": {"notes": ["None of the figures below is given as a value, since it is an oxide or a halide that comes out as a metal, which is often false and then spoils the anisotropy.", "Spin–orbit coupling is added to the collinear state by second variation. In r²SCAN the spin moments within atomic spheres are Ir 0.74, O1 0.12 μB. The net spin moment gives μ₀M = 0.08 T.", "The easy axis comes out as c. Spins at right angles to it, along a, cost 34.77 meV per magnetic atom more, so K = 19.81 MJ/m³, to within about 3.63 from the k-points and their smearing.", "Orbital moments within atomic spheres, in second variation, with the spins along c and then along a, and positive where parallel to the atom's spin: Ir −0.301 and −0.144; O1 −0.019 and −0.004 μB.", "The remaining notes are on the crystal's structure and ground state.", "The Ir ions lie on a symmetry axis and, by a rough count from the net moment, may have their d level partly filled. Uniform strains that split it led to no clearly lower state, but no run started from a Jahn–Teller distortion that alternates from ion to ion. So r²SCAN could have missed a gap that needs such a distortion, or an order of the orbitals or charges.", "The ground state's Fermi level lies about 0.2 eV below a gap of about 0.4 eV, with 1 hole between them for every 18 atoms.", "Spin–orbit coupling takes the ground state's density of states at the Fermi level from 0.32 to 0.16 per eV per atom."]}, "run_times": {"this_property": ["r²SCAN single point with force-theorem magnetic anisotropy, 2 runs (18 atoms, 5×5×5 k-mesh, spin-polarised): 31 s and 2.5 min (10×10×10 k-mesh for the non-self-consistent bands) on 16 vCPUs.", "pymatgen, Ewald sums of magnetic dipoles: 1 s on 4 vCPUs (AMD EPYC).", "Together these used 48 vCPU-minutes."]}}